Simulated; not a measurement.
{"formula": "Ba4Bi2O", "space_group": "I4/mmm", "property": "spin–orbit splittings at the band edges", "method": {"name": "r²SCAN with spin–orbit coupling", "program": "dft", "known_error": "In our tests on 11 semiconductors with no atom heavier than tellurium, r²SCAN's split-off energies were typically 5% under the measured ones (in Carrier and Wei, arXiv:cond-mat/0403409), while its gaps are usually too narrow, and its spin splittings have had only one test against measurement (Sakano et al., arXiv:1205.3005)."}, "notes": ["The bands, and so the gap, were made self-consistent with spin–orbit coupling, with no atom moved.", "The crystal has an inversion, which with time reversal keeps every level twofold, so no band's spins are split.", "Coordinates of k are in the reciprocal axes of the conventional cell.", "The remaining notes are on the crystal's structure and ground state.", "The ground state's two gaps alone don't show whether spin–orbit coupling has inverted the bands.", "Without spin–orbit coupling, the gap in r²SCAN+rVV10 of a compound of Pb, Bi or Po can be far wider than the real one, as it is in PbTe and Bi₂Te₃.", "With spin–orbit coupling a gap in r²SCAN+rVV10 is usually too narrow, unless the bands are inverted, so it needn't be nearer the real one than the gap without."], "caution": "Some of these results are doubtful; see the notes after them.", "values": {"r²SCAN_gap_without_the_coupling_eV": 0.88, "r²SCAN_gap_with_the_coupling_eV": 0.36, "valence_top_at": "zone-boundary point k = (0, 0, 1)", "conduction_bottom_at": "zone-boundary point k = (0, 0, 1)", "valence_spin_splitting_meV": 0, "valence_spin_splitting_coefficient_α_eV_Å": 0, "conduction_spin_splitting_meV": 0, "conduction_spin_splitting_coefficient_α_eV_Å": 0}, "structure": {"cell": {"a": 5.285, "c": 18.475}, "sites": [["Ba", "4c", 0, 0.5, 0], ["Ba", "4e", 0, 0, 0.1693], ["Bi", "4e", 0, 0, 0.3615], ["O", "2a", 0, 0, 0]], "relaxed_in": "r²SCAN+rVV10", "starting_structure": "a calculated one from the Open Quantum Materials Database"}, "ground_state": {"method": "r²SCAN+rVV10", "program": "dft", "energy_above_hull_meV_per_atom": 0, "magnetic_order": "none"}, "notes_on_the_results": {"notes": ["In so narrow a gap the coupling may have inverted the bands, which this calculation doesn't check.", "Without the coupling, neither edge is a threefold level that lies clear of the other bands, so no split-off energy is given."]}, "run_times": {"this_property": ["r²SCAN single point, 2 runs (7 atoms): 6 s (36 k-points) and 8 s (147 k-points) on 4 vCPUs (AMD EPYC).", "r²SCAN single point with band energies, 2 runs (7 atoms, 100 k-points): 7 s (bands at 3 k-points) and 14 s (bands at 59 k-points) on 4 vCPUs (AMD EPYC).", "r²SCAN+SOC single point with band energies (7 atoms, 75 k-points, with a search for the band edges over many further k-points): 15 s on 16 vCPUs (AMD EPYC).", "Together these used 6.3 vCPU-minutes."]}}